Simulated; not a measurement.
{"material": "amorphous HfTiO₄ on Ge", "family": "amorphous insulators on silicon, germanium and other cubic channels", "design": {"channel": "Ge", "host": "Ti", "guest": "Hf", "share": 0.5, "nitrogen": 0}, "what": "one periodic stack of amorphous HfTiO₄ and Ge(001), with two interfaces", "formula": "Hf21Ti21Ge88O100", "method": "A stack is periodic, with two abrupt interfaces on Ge(001), and has no native oxide, interlayer, hydrogen or fixed charge. The insulator has just enough extra anions to take the electrons of the faces' cut bonds. The insulator was melted and quenched between the faces by the learned potential PET-MAD, with every mass set to 25 u, under restraints that keep the channel whole, its back bonds free of anions, the anions apart and the film unpolarised. Then r²SCAN relaxed it for up to about eight steps at one k-point, with the channel's inner planes held, and lined up the two sides by the potentials at their atoms. The insulator's edges are medians over 6 cells of the glass alone, which PET-MAD quenched and r²SCAN relaxed. They are from PBE0 with 1/ε∞ of exact exchange, in one snapshot of PET-MAD's zero-point and 300 K vibrations. The channel's edges are HSE06's at r²SCAN's lattice, with the valence edge raised as spin–orbit coupling raises r²SCAN's. The code is our DFT code, but for the channel's lattice and spin–orbit shift and the glass's ε∞, which are VASP's.", "check_against_measurements": {"summary": "This method failed its check, against internal photoemission from one group on 12 channels and photoemission from seven groups on silicon. Between channels, a change in the insulator's conduction edge over the channel's valence edge was 0.68 eV off (root mean square), where 0.5 was allowed and predicting no change gives 0.70. A change of insulator was 0.69 eV off for electrons, against 0.64, and 0.87 for holes, against 0.92. Without silica, both were about twice as far off as predicting no change. Against internal photoemission, the conduction edges of insulators other than silica lay 0.5 eV too low on silicon, on average, and 0.5 eV too high on germanium. Barriers for holes were 0.7 eV too high on average, and Al₂O₃'s and HfO₂'s on silicon 0.9 to 2.3 eV too high. Nine of the alloy channels weren't compared, SiGe among them. The channel's gap, which the barrier for electrons subtracts, is unchecked, as are the density, the permittivity and the bonds.", "properties": {}}, "caveats": ["The potential feels no long-range field, and it sets where the ions near the interface end up, and so the interface's dipole. Melting eight pairs again in r²SCAN moved their mean barriers by up to 0.7 eV, and the standard errors leave that out.", "A stack has a gap if r²SCAN gives it over 0.3 eV at its one k-point. The others are averaged in, and the mean is unsound if they are the majority.", "By our own rule, a cell is partly crystallised if its cations' strongest Bragg peak is over half a perfect crystal's. Glassy ones have 0.15 to 0.4 of it, and some lie between.", "The hybrid's gaps of these glasses can miss those of real films by about 2 eV either way. Silica's is 9.9 eV against a measured 8.9 (Afanas'ev and Stesmans, 2000)."], "against_photoemission": "This very pair wasn't compared. In the check's HfO₂ on Ge, the insulator's conduction edge over the channel's valence edge is 0.52 eV above one group's measured value, and the barrier for holes is within 0.1 eV of what follows from that group's gap of the insulator. In the check's Hf₂La₂O₇ on Ge, the insulator's conduction edge over the channel's valence edge is 0.71 eV above one group's measured value, and the barrier for holes is 0.65 eV below what follows from that group's gap of the insulator. This design may miss by another amount.", "this_stack": {"electron_barrier_ev": 1.487, "hole_barrier_ev": 3.02, "r2scan_gap_at_one_k_point_ev": 0.818}, "mean_of_all_stacks": {"electron_barrier_ev": 1.588, "hole_barrier_ev": 2.921, "percent_with_a_gap": 100.0}, "partly_crystallised": false, "strongest_bragg_peak_of_the_cations": 0.236, "mean_atom_of_the_channel_faces": {"bonds_to_insulator_anions": 2.125, "bonds_to_insulator_cations": 0.125, "bonds_along_the_face": 0.0, "share_with_under_four_bonds": 0.0}, "largest_force_left_ev_angstrom": 0.101, "quench_ps": 13.8, "structure_from_learned_potential": {"lattice_angstrom": [[11.361, 0.0, 0.0], [0.0, 11.361, 0.0], [0.0, 0.0, 31.989]], "sites_fractional": [["Ge", 0.0212, 0.0152, 0.4494], ["Ge", 0.2454, 0.2092, 0.4472], ["Ge", 0.0267, 0.5121, 0.4437], ["Ge", 0.2327, 0.7252, 0.4403], ["Ge", 0.5181, 0.0047, 0.4454], ["Ge", 0.7153, 0.2297, 0.4452], ["Ge", 0.5361, 0.5064, 0.4492], ["Ge", 0.7372, 0.7282, 0.4441], ["Ge", 0.1362, 0.363, 0.4039], ["Ge", 0.3744, 0.1079, 0.3983], ["Ge", 0.1195, 0.8728, 0.4008], ["Ge", 0.3836, 0.6117, 0.4035], ["Ge", 0.6238, 0.3705, 0.3977], ["Ge", 0.873, 0.1227, 0.4056], ["Ge", 0.6303, 0.8679, 0.4001], ["Ge", 0.8783, 0.6176, 0.4006], ["Ge", 0.9979, 0.2484, 0.3588], ["Ge", 0.2447, 0.9921, 0.3548], ["Ge", 0.9963, 0.7488, 0.3561], ["Ge", 0.2528, 0.4951, 0.3575], ["Ge", 0.4946, 0.2464, 0.3556], ["Ge", 0.7526, 0.0009, 0.3572], ["Ge", 0.4968, 0.7467, 0.3572], ["Ge", 0.7504, 0.4972, 0.3555], ["Ge", 0.125, 0.125, 0.3108], ["Ge", 0.375, 0.375, 0.3108], ["Ge", 0.125, 0.625, 0.3108], ["Ge", 0.375, 0.875, 0.3108], ["Ge", 0.625, 0.125, 0.3108], ["Ge", 0.875, 0.375, 0.3108], ["Ge", 0.625, 0.625, 0.3108], ["Ge", 0.875, 0.875, 0.3108], ["Ge", 0.0, 0.0, 0.2664], ["Ge", 0.25, 0.25, 0.2664], ["Ge", 0.0, 0.5, 0.2664], ["Ge", 0.25, 0.75, 0.2664], ["Ge", 0.5, 0.0, 0.2664], ["Ge", 0.75, 0.25, 0.2664], ["Ge", 0.5, 0.5, 0.2664], ["Ge", 0.75, 0.75, 0.2664], ["Ge", 0.125, 0.375, 0.222], ["Ge", 0.375, 0.125, 0.222], ["Ge", 0.125, 0.875, 0.222], ["Ge", 0.375, 0.625, 0.222], ["Ge", 0.625, 0.375, 0.222], ["Ge", 0.875, 0.125, 0.222], ["Ge", 0.625, 0.875, 0.222], ["Ge", 0.875, 0.625, 0.222], ["Ge", 0.0, 0.25, 0.1776], ["Ge", 0.25, 0.0, 0.1776], ["Ge", 0.0, 0.75, 0.1776], ["Ge", 0.25, 0.5, 0.1776], ["Ge", 0.5, 0.25, 0.1776], ["Ge", 0.75, 0.0, 0.1776], ["Ge", 0.5, 0.75, 0.1776], ["Ge", 0.75, 0.5, 0.1776], ["Ge", 0.125, 0.125, 0.1332], ["Ge", 0.375, 0.375, 0.1332], ["Ge", 0.125, 0.625, 0.1332], ["Ge", 0.375, 0.875, 0.1332], ["Ge", 0.625, 0.125, 0.1332], ["Ge", 0.875, 0.375, 0.1332], ["Ge", 0.625, 0.625, 0.1332], ["Ge", 0.875, 0.875, 0.1332], ["Ge", 0.0014, 0.9974, 0.0892], ["Ge", 0.2588, 0.2418, 0.0895], ["Ge", 0.0058, 0.4973, 0.0878], ["Ge", 0.2474, 0.7511, 0.0895], ["Ge", 0.5071, 0.9939, 0.0867], ["Ge", 0.7508, 0.2487, 0.0888], ["Ge", 0.5016, 0.5027, 0.0864], ["Ge", 0.7578, 0.7391, 0.0894], ["Ge", 0.1304, 0.3623, 0.0468], ["Ge", 0.3837, 0.1222, 0.0423], ["Ge", 0.1094, 0.8568, 0.0456], ["Ge", 0.3698, 0.6328, 0.0441], ["Ge", 0.629, 0.3696, 0.0432], ["Ge", 0.8775, 0.125, 0.0463], ["Ge", 0.6333, 0.8571, 0.0453], ["Ge", 0.885, 0.6223, 0.0421], ["Ge", 0.0109, 0.2389, 0.0012], ["Ge", 0.229, 0.0003, 0.0096], ["Ge", 0.9652, 0.7699, 0.9894], ["Ge", 0.2685, 0.475, 0.0048], ["Ge", 0.4903, 0.2676, 0.9959], ["Ge", 0.7698, 0.9805, 0.0062], ["Ge", 0.4971, 0.7543, 0.9961], ["Ge", 0.7821, 0.4661, 0.0009], ["Ti", 0.0855, 0.9818, 0.8433], ["O", 0.352, 0.7017, 0.7781], ["O", 0.4081, 0.4049, 0.9864], ["O", 0.5663, 0.2184, 0.5518], ["O", 0.318, 0.992, 0.6499], ["Ti", 0.2195, 0.9719, 0.5988], ["O", 0.0609, 0.755, 0.9447], ["O", 0.2127, 0.9695, 0.8814], ["Hf", 0.9968, 0.7769, 0.7857], ["O", 0.4426, 0.4076, 0.8893], ["Hf", 0.0596, 0.4904, 0.8461], ["O", 0.1406, 0.0816, 0.8052], ["Ti", 0.2572, 0.6288, 0.6563], ["O", 0.0177, 0.0724, 0.8841], ["O", 0.9141, 0.1016, 0.6745], ["O", 0.8197, 0.6684, 0.8775], ["O", 0.242, 0.5117, 0.9524], ["O", 0.3113, 0.009, 0.7302], ["O", 0.3388, 0.2193, 0.4912], ["O", 0.746, 0.3163, 0.4879], ["Hf", 0.6574, 0.3794, 0.5384], ["O", 0.9406, 0.5986, 0.6243], ["Hf", 0.2899, 0.3805, 0.794], ["Ti", 0.6055, 0.9659, 0.9215], ["O", 0.2411, 0.4743, 0.745], ["O", 0.3269, 0.5676, 0.5488], ["O", 0.4332, 0.9942, 0.8079], ["O", 0.7372, 0.0629, 0.5247], ["O", 0.0871, 0.0146, 0.6233], ["O", 0.6676, 0.8541, 0.5608], ["O", 0.027, 0.248, 0.9441], ["O", 0.8965, 0.3627, 0.9888], ["O", 0.5486, 0.6237, 0.965], ["O", 0.3082, 0.2346, 0.7486], ["O", 0.0539, 0.6386, 0.5451], ["Ti", 0.7247, 0.141, 0.5746], ["O", 0.2335, 0.5325, 0.8342], ["O", 0.9663, 0.5003, 0.7913], ["Ti", 0.7377, 0.1685, 0.8609], ["O", 0.5294, 0.4414, 0.4981], ["O", 0.8085, 0.3825, 0.7578], ["O", 0.7812, 0.7961, 0.4898], ["O", 0.4927, 0.8437, 0.7371], ["O", 0.8551, 0.0179, 0.5905], ["O", 0.7878, 0.2318, 0.9085], ["O", 0.2804, 0.7805, 0.4886], ["Hf", 0.1447, 0.0979, 0.9255], ["O", 0.6909, 0.5276, 0.8036], ["O", 0.7791, 0.2836, 0.5728], ["O", 0.4744, 0.9676, 0.5007], ["O", 0.7187, 0.981, 0.7519], ["Ti", 0.3798, 0.8901, 0.6963], ["O", 0.2839, 0.0861, 0.5672], ["O", 0.0428, 0.6733, 0.8538], ["O", 0.6575, 0.1129, 0.6287], ["O", 0.2411, 0.958, 0.956], ["O", 0.841, 0.6908, 0.7932], ["Ti", 0.5055, 0.8624, 0.5509], ["O", 0.132, 0.618, 0.4615], ["O", 0.9873, 0.8113, 0.6462], ["O", 0.8732, 0.7727, 0.5708], ["O", 0.4959, 0.0032, 0.5802], ["Hf", 0.8993, 0.3574, 0.9201], ["O", 0.6846, 0.0284, 0.8761], ["O", 0.9228, 0.5883, 0.7145], ["O", 0.4637, 0.8732, 0.9623], ["O", 0.1429, 0.2157, 0.6742], ["O", 0.9342, 0.3517, 0.6597], ["Ti", 0.9252, 0.9802, 0.6398], ["Hf", 0.8775, 0.0212, 0.7696], ["Hf", 0.5672, 0.434, 0.8413], ["O", 0.5928, 0.1362, 0.4603], ["O", 0.7183, 0.6699, 0.6268], ["Hf", 0.2954, 0.1521, 0.6909], ["O", 0.9694, 0.4614, 0.4919], ["O", 0.3507, 0.7892, 0.8498], ["O", 0.3518, 0.2288, 0.8308], ["Hf", 0.2317, 0.7111, 0.5426], ["O", 0.5314, 0.9283, 0.6688], ["O", 0.6047, 0.5832, 0.8765], ["Ti", 0.2403, 0.6963, 0.8146], ["Ti", 0.5149, 0.0627, 0.6353], ["O", 0.3529, 0.6974, 0.9216], ["O", 0.4551, 0.0181, 0.8995], ["O", 0.7238, 0.7056, 0.7167], ["O", 0.937, 0.9265, 0.8202], ["O", 0.8367, 0.1644, 0.8143], ["O", 0.1321, 0.1153, 0.4662], ["O", 0.8541, 0.6921, 0.9541], ["O", 0.7805, 0.5409, 0.5491], ["Ti", 0.0211, 0.7437, 0.5948], ["Hf", 0.3433, 0.8708, 0.9097], ["O", 0.0263, 0.4174, 0.5802], ["O", 0.7917, 0.8824, 0.6674], ["Ti", 0.0935, 0.5141, 0.7337], ["Hf", 0.4302, 0.208, 0.8902], ["Hf", 0.3079, 0.099, 0.7906], ["O", 0.9559, 0.8841, 0.7407], ["O", 0.65, 0.8161, 0.9182], ["Hf", 0.8464, 0.7062, 0.6697], ["O", 0.2739, 0.2051, 0.9145], ["O", 0.2933, 0.7625, 0.6865], ["Hf", 0.4275, 0.126, 0.5323], ["Hf", 0.6985, 0.6502, 0.926], ["O", 0.6211, 0.7851, 0.8201], ["O", 0.7579, 0.4764, 0.9444], ["O", 0.5539, 0.4478, 0.5842], ["Ti", 0.8258, 0.5373, 0.7597], ["O", 0.1245, 0.8499, 0.5695], ["O", 0.6281, 0.629, 0.4621], ["O", 0.6795, 0.0339, 0.9658], ["O", 0.5469, 0.6871, 0.5614], ["Ti", 0.9492, 0.5153, 0.5438], ["O", 0.3548, 0.8216, 0.5709], ["O", 0.3919, 0.5741, 0.6367], ["O", 0.1786, 0.6697, 0.6112], ["O", 0.1172, 0.6563, 0.7672], ["O", 0.6014, 0.2609, 0.8525], ["O", 0.8964, 0.9101, 0.9846], ["Ti", 0.4542, 0.5638, 0.5826], ["Hf", 0.9466, 0.3052, 0.7899], ["O", 0.1249, 0.1126, 0.992], ["Ti", 0.0174, 0.4619, 0.6342], ["O", 0.1193, 0.3413, 0.8147], ["Hf", 0.8317, 0.9201, 0.5317], ["Ti", 0.996, 0.2346, 0.6934], ["O", 0.9634, 0.1646, 0.7487], ["Hf", 0.4633, 0.8272, 0.8011], ["O", 0.44, 0.1872, 0.6609], ["O", 0.0068, 0.5121, 0.9097], ["Ti", 0.7172, 0.6902, 0.5728], ["Ti", 0.973, 0.6699, 0.9064], ["Hf", 0.662, 0.8685, 0.7108], ["O", 0.1356, 0.5198, 0.6741], ["O", 0.4505, 0.4445, 0.7998], ["O", 0.5178, 0.2246, 0.9449], ["O", 0.0363, 0.3608, 0.7344], ["O", 0.9251, 0.3642, 0.8563], ["O", 0.9701, 0.9597, 0.4965], ["Hf", 0.4046, 0.538, 0.9306], ["O", 0.1482, 0.8395, 0.8133], ["Ti", 0.7196, 0.6682, 0.8308]]}, "structure_after_r2scan": {"lattice_angstrom": [[11.361, 0.0, 0.0], [0.0, 11.361, 0.0], [0.0, 0.0, 31.989]], "sites_fractional": [["Ge", 0.0199, 0.0226, 0.4465], ["Ge", 0.2418, 0.2179, 0.4424], ["Ge", 0.0248, 0.5204, 0.4422], ["Ge", 0.2308, 0.7321, 0.4387], ["Ge", 0.5172, 0.0155, 0.4425], ["Ge", 0.7154, 0.2402, 0.4432], ["Ge", 0.5351, 0.5177, 0.4452], ["Ge", 0.7368, 0.7372, 0.441], ["Ge", 0.1326, 0.3713, 0.4026], ["Ge", 0.3729, 0.1136, 0.3964], ["Ge", 0.1182, 0.8773, 0.3999], ["Ge", 0.3809, 0.6196, 0.4025], ["Ge", 0.6234, 0.3769, 0.3959], ["Ge", 0.8717, 0.1288, 0.4049], ["Ge", 0.6287, 0.8747, 0.3986], ["Ge", 0.8773, 0.6234, 0.3996], ["Ge", 0.9983, 0.251, 0.3576], ["Ge", 0.2454, 0.9935, 0.3536], ["Ge", 0.9978, 0.7507, 0.3548], ["Ge", 0.2534, 0.4989, 0.3564], ["Ge", 0.4965, 0.249, 0.3543], ["Ge", 0.7538, 0.0046, 0.3561], ["Ge", 0.4976, 0.7497, 0.3559], ["Ge", 0.7521, 0.5002, 0.3542], ["Ge", 0.125, 0.125, 0.3108], ["Ge", 0.375, 0.375, 0.3108], ["Ge", 0.125, 0.625, 0.3108], ["Ge", 0.375, 0.875, 0.3108], ["Ge", 0.625, 0.125, 0.3108], ["Ge", 0.875, 0.375, 0.3108], ["Ge", 0.625, 0.625, 0.3108], ["Ge", 0.875, 0.875, 0.3108], ["Ge", 0.0, 0.0, 0.2664], ["Ge", 0.25, 0.25, 0.2664], ["Ge", 0.0, 0.5, 0.2664], ["Ge", 0.25, 0.75, 0.2664], ["Ge", 0.5, 0.0, 0.2664], ["Ge", 0.75, 0.25, 0.2664], ["Ge", 0.5, 0.5, 0.2664], ["Ge", 0.75, 0.75, 0.2664], ["Ge", 0.125, 0.375, 0.222], ["Ge", 0.375, 0.125, 0.222], ["Ge", 0.125, 0.875, 0.222], ["Ge", 0.375, 0.625, 0.222], ["Ge", 0.625, 0.375, 0.222], ["Ge", 0.875, 0.125, 0.222], ["Ge", 0.625, 0.875, 0.222], ["Ge", 0.875, 0.625, 0.222], ["Ge", 0.0, 0.25, 0.1776], ["Ge", 0.25, 0.0, 0.1776], ["Ge", 0.0, 0.75, 0.1776], ["Ge", 0.25, 0.5, 0.1776], ["Ge", 0.5, 0.25, 0.1776], ["Ge", 0.75, 0.0, 0.1776], ["Ge", 0.5, 0.75, 0.1776], ["Ge", 0.75, 0.5, 0.1776], ["Ge", 0.125, 0.125, 0.1332], ["Ge", 0.375, 0.375, 0.1332], ["Ge", 0.125, 0.625, 0.1332], ["Ge", 0.375, 0.875, 0.1332], ["Ge", 0.625, 0.125, 0.1332], ["Ge", 0.875, 0.375, 0.1332], ["Ge", 0.625, 0.625, 0.1332], ["Ge", 0.875, 0.875, 0.1332], ["Ge", 0.9988, 0.0001, 0.089], ["Ge", 0.2568, 0.2442, 0.0891], ["Ge", 0.0025, 0.501, 0.0878], ["Ge", 0.2439, 0.7537, 0.0895], ["Ge", 0.5038, 0.9973, 0.0868], ["Ge", 0.7483, 0.2522, 0.0889], ["Ge", 0.5003, 0.5044, 0.0865], ["Ge", 0.7546, 0.7422, 0.0891], ["Ge", 0.1285, 0.3674, 0.0464], ["Ge", 0.3812, 0.1257, 0.0409], ["Ge", 0.1082, 0.8624, 0.0442], ["Ge", 0.3686, 0.6364, 0.0441], ["Ge", 0.6258, 0.3727, 0.0421], ["Ge", 0.8757, 0.1306, 0.0459], ["Ge", 0.6304, 0.8628, 0.0446], ["Ge", 0.8825, 0.6283, 0.0411], ["Ge", 0.0083, 0.2462, 0.0011], ["Ge", 0.2249, 0.0079, 0.0092], ["Ge", 0.9603, 0.7802, 0.989], ["Ge", 0.2672, 0.4806, 0.0051], ["Ge", 0.4862, 0.2723, 0.995], ["Ge", 0.7658, 0.9877, 0.0061], ["Ge", 0.4922, 0.7607, 0.9962], ["Ge", 0.7783, 0.4723, 0.0012], ["Ti", 0.0753, 0.9928, 0.843], ["O", 0.3404, 0.7249, 0.774], ["O", 0.404, 0.4088, 0.9855], ["O", 0.557, 0.2368, 0.5476], ["O", 0.3074, 0.0165, 0.6467], ["Ti", 0.2123, 0.9906, 0.5957], ["O", 0.054, 0.7675, 0.943], ["O", 0.2028, 0.9761, 0.8807], ["Hf", 0.9833, 0.7886, 0.7852], ["O", 0.4343, 0.4155, 0.8887], ["Hf", 0.0559, 0.5023, 0.8465], ["O", 0.1282, 0.0941, 0.8043], ["Ti", 0.244, 0.6502, 0.6555], ["O", 0.0088, 0.082, 0.8839], ["O", 0.906, 0.1257, 0.6708], ["O", 0.8097, 0.681, 0.8774], ["O", 0.2382, 0.521, 0.9531], ["O", 0.2967, 0.0306, 0.7272], ["O", 0.3354, 0.2332, 0.4863], ["O", 0.7378, 0.3332, 0.4853], ["Hf", 0.6462, 0.3965, 0.5349], ["O", 0.9286, 0.6218, 0.6257], ["Hf", 0.2854, 0.3964, 0.7929], ["Ti", 0.5992, 0.976, 0.9225], ["O", 0.2336, 0.4889, 0.7437], ["O", 0.3176, 0.5871, 0.5484], ["O", 0.4185, 0.01, 0.8051], ["O", 0.7332, 0.0816, 0.5205], ["O", 0.0782, 0.0352, 0.6193], ["O", 0.6577, 0.869, 0.5532], ["O", 0.0215, 0.2553, 0.9437], ["O", 0.8937, 0.3705, 0.9885], ["O", 0.5427, 0.6312, 0.9645], ["O", 0.2996, 0.2531, 0.7467], ["O", 0.0413, 0.6569, 0.5433], ["Ti", 0.7195, 0.1582, 0.571], ["O", 0.2266, 0.55, 0.8313], ["O", 0.9636, 0.5122, 0.7916], ["Ti", 0.7311, 0.179, 0.8609], ["O", 0.5204, 0.4563, 0.4946], ["O", 0.8037, 0.3865, 0.761], ["O", 0.7824, 0.8121, 0.4853], ["O", 0.483, 0.8724, 0.7343], ["O", 0.8453, 0.0374, 0.5871], ["O", 0.7804, 0.2462, 0.9079], ["O", 0.275, 0.7908, 0.4871], ["Hf", 0.1374, 0.1056, 0.9251], ["O", 0.6837, 0.536, 0.8041], ["O", 0.7715, 0.3014, 0.569], ["O", 0.4673, 0.9827, 0.4979], ["O", 0.7105, 0.0099, 0.7507], ["Ti", 0.369, 0.9152, 0.6937], ["O", 0.2763, 0.104, 0.5634], ["O", 0.0307, 0.6836, 0.8527], ["O", 0.6472, 0.1368, 0.625], ["O", 0.236, 0.9669, 0.9552], ["O", 0.8286, 0.7004, 0.793], ["Ti", 0.494, 0.8811, 0.5491], ["O", 0.1291, 0.6262, 0.4599], ["O", 0.976, 0.834, 0.6443], ["O", 0.8611, 0.7913, 0.5686], ["O", 0.4897, 0.0213, 0.5772], ["Hf", 0.8951, 0.3679, 0.9205], ["O", 0.6787, 0.0396, 0.877], ["O", 0.9004, 0.6035, 0.7155], ["O", 0.455, 0.8778, 0.9619], ["O", 0.132, 0.2388, 0.6721], ["O", 0.9213, 0.3746, 0.66], ["Ti", 0.9168, 0.003, 0.6367], ["Hf", 0.8704, 0.0362, 0.7694], ["Hf", 0.56, 0.4434, 0.8416], ["O", 0.5894, 0.1489, 0.4558], ["O", 0.7103, 0.6954, 0.6257], ["Hf", 0.2842, 0.1752, 0.6884], ["O", 0.9636, 0.4737, 0.4905], ["O", 0.3438, 0.8038, 0.8472], ["O", 0.3445, 0.2426, 0.8289], ["Hf", 0.22, 0.7291, 0.5414], ["O", 0.5192, 0.9594, 0.6659], ["O", 0.5992, 0.5909, 0.8769], ["Ti", 0.2343, 0.7141, 0.8128], ["Ti", 0.5032, 0.0911, 0.6318], ["O", 0.3499, 0.7041, 0.9181], ["O", 0.4487, 0.0239, 0.8984], ["O", 0.7058, 0.7434, 0.7136], ["O", 0.9274, 0.9371, 0.8195], ["O", 0.8343, 0.1736, 0.8151], ["O", 0.1316, 0.1226, 0.4619], ["O", 0.8492, 0.7, 0.954], ["O", 0.7707, 0.5614, 0.5472], ["Ti", 0.0081, 0.7629, 0.5937], ["Hf", 0.3356, 0.8795, 0.9091], ["O", 0.0132, 0.4401, 0.5802], ["O", 0.783, 0.9117, 0.6645], ["Ti", 0.0868, 0.5298, 0.7336], ["Hf", 0.423, 0.2164, 0.8888], ["Hf", 0.2947, 0.1163, 0.7885], ["O", 0.9403, 0.8942, 0.7398], ["O", 0.6469, 0.827, 0.9198], ["Hf", 0.8335, 0.7322, 0.6705], ["O", 0.2659, 0.2116, 0.9122], ["O", 0.283, 0.7872, 0.6829], ["Hf", 0.4195, 0.1422, 0.5283], ["Hf", 0.6929, 0.6595, 0.9266], ["O", 0.608, 0.7943, 0.8194], ["O", 0.7537, 0.4854, 0.9446], ["O", 0.5447, 0.4683, 0.5812], ["Ti", 0.821, 0.5426, 0.7624], ["O", 0.111, 0.8666, 0.5678], ["O", 0.6276, 0.6387, 0.4594], ["O", 0.6717, 0.0443, 0.9667], ["O", 0.5317, 0.7105, 0.5647], ["Ti", 0.9392, 0.5323, 0.5414], ["O", 0.3374, 0.8471, 0.5691], ["O", 0.3764, 0.5887, 0.6367], ["O", 0.1662, 0.6872, 0.6096], ["O", 0.1058, 0.6728, 0.7642], ["O", 0.5936, 0.2691, 0.8514], ["O", 0.8893, 0.919, 0.982], ["Ti", 0.442, 0.5819, 0.5832], ["Hf", 0.9441, 0.3137, 0.7907], ["O", 0.1184, 0.1178, 0.9912], ["Ti", 0.0038, 0.4845, 0.6343], ["O", 0.1179, 0.3547, 0.8143], ["Hf", 0.8254, 0.9364, 0.5278], ["Ti", 0.9854, 0.2555, 0.6927], ["O", 0.9564, 0.1768, 0.7471], ["Hf", 0.4545, 0.8445, 0.798], ["O", 0.426, 0.2141, 0.6574], ["O", 0.0006, 0.524, 0.9095], ["Ti", 0.7061, 0.7084, 0.5715], ["Ti", 0.9645, 0.682, 0.906], ["Hf", 0.6519, 0.9043, 0.7075], ["O", 0.1223, 0.5434, 0.6741], ["O", 0.4455, 0.4611, 0.7998], ["O", 0.5097, 0.2299, 0.9434], ["O", 0.0279, 0.3756, 0.7344], ["O", 0.9244, 0.374, 0.8563], ["O", 0.9669, 0.975, 0.4945], ["Hf", 0.3998, 0.5464, 0.9306], ["O", 0.1369, 0.8511, 0.8118], ["Ti", 0.708, 0.6784, 0.8311]]}, "definitions": "The barrier for holes is the channel's valence edge less the insulator's, and that for electrons is the insulator's conduction edge less the channel's. By our own rule, the glass's valence edge passes over one filled level for every 20 anions, which in oxides usually puts it 0.2 to 0.7 eV under the highest, and with nitrogen can put it further. Its conduction edge passes over up to as many empty levels that are spread over fewer than ten atoms.", "run_times": ["r²SCAN and HSE06 on the channel's crystal in our DFT code (8 atoms): 44 s on 16 vCPUs (Intel Xeon).", "melt, quench and vibrations of the glass with PET-MAD, 6 runs (102 atoms): 2,140 to 2,190 s each on 4 vCPUs (AMD EPYC).", "r²SCAN relaxation of the glass in our DFT code, 6 runs (102 atoms): 198 to 529 s each on 16 vCPUs (AMD EPYC, Intel Xeon).", "levels of the glass in our DFT code, once with HSE06 and twice with dielectric-dependent PBE0, 6 runs (102 atoms): 435 to 1,007 s each on 16 vCPUs (AMD EPYC, Intel Xeon).", "melt and quench of the insulator on the channel with PET-MAD, 10 runs (230 atoms): 632 to 1,403 s each on 16 vCPUs (AMD EPYC, Intel Xeon).", "r²SCAN relaxation of the stack in our DFT code, 10 runs (230 atoms): 281 to 1,574 s each on 16 vCPUs (AMD EPYC, Intel Xeon)."]}